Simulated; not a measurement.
{"formula": "HgSn3SbAs", "space_group": "P2_1/m", "property": "orbital make-up of the electronic states", "method": {"name": "r²SCAN+rVV10, with Löwdin's projections of the states", "program": "our DFT code", "known_error": "In our tests on 61 crystals, our DFT code and VASP agreed within 0.05 eV on a centre and 1 point on a share nine times in ten, but another choice of orbitals often changes a share by 10 to 60% of itself, and typically moves a centre by 0.1 eV, or by 0.3 for an early metal's d and 0.7 for a metal's p."}, "notes": ["Our DFT code projects the states on free atoms' orbitals, made orthogonal by Löwdin's method, and our own script averages over energy, so counts and shares are approximate.", "A shell's centre is the mean energy of the middle 80% of its filled states, over all its element's atoms, and its marks are the means around their 10% and 90% points. Its count includes its share of the bonds, so a formally empty shell has one too.", "Energies are from the Fermi level, and states are counted down to −17 eV. A shell may have gaps between its marks, so its centre is a mean and needn't be a level. Weight in a distant band can pull a mark far out, and the centre too.", "Densities of states are of both spins, and are converged to about 5%, except beside narrow peaks and in dips. Those at the Fermi level are averaged over about 0.1 eV, so beside a steep edge they take in its tail.", "The rest of the states lies in shells that aren't named, such as most elements' outer s, or in no orbital, as between the atoms. Most metals' empty p shells aren't projected on, so their neighbours' counts and shares take in part of that weight.", "These states are calculated without spin–orbit coupling, which would split Hg 5d, Sb 5p and Sn 5p."], "structure": {"cell": {"a": 8.668, "b": 4.124, "c": 8.879, "beta": 93.54}, "sites": [["Hg", "2e", 0.1204, 0.25, 0.1598], ["Sn", "2e", 0.1469, 0.25, 0.8332], ["Sn", "2e", 0.615, 0.25, 0.8457], ["Sn", "2e", 0.6255, 0.25, 0.4911], ["Sb", "2e", 0.13, 0.25, 0.4922], ["As", "2e", 0.6186, 0.25, 0.1634]], "relaxed_in": "r²SCAN+rVV10", "starting_structure": "a calculated one from the Alexandria database"}, "values": {"filled_shells": {"Hg 5d": {"electrons_per_atom": 9.9, "centre_eV": -7.57, "lower_mark_eV": -8.2, "upper_mark_eV": -7.0}, "Sn 5s": {"electrons_per_atom": 1.7, "centre_eV": -6.85, "lower_mark_eV": -10.3, "upper_mark_eV": -2.1}, "Sn 5p": {"electrons_per_atom": 2.4, "centre_eV": -3.43, "lower_mark_eV": null, "upper_mark_eV": -0.6}, "Sb 5s": {"electrons_per_atom": 1.7, "centre_eV": -9.33, "lower_mark_eV": -11.7, "upper_mark_eV": -3.6}, "Sb 5p": {"electrons_per_atom": 3.4, "centre_eV": -3.29, "lower_mark_eV": -7.9, "upper_mark_eV": -0.7}, "As 4s": {"electrons_per_atom": 1.7, "centre_eV": -10.91, "lower_mark_eV": -12.6, "upper_mark_eV": -5.1}, "As 4p": {"electrons_per_atom": 3.5, "centre_eV": -3.39, "lower_mark_eV": -7.6, "upper_mark_eV": -1.1}}, "states_at_the_fermi_level_per_eV_per_atom": 0.4, "mean_states_per_eV_per_atom_in_ranges_from_the_fermi_level": {"−1.5 to 0 eV": 0.43, "−0.3 to 0 eV": 0.41, "0 to 0.3 eV": 0.41, "0 to 1.5 eV": 0.45}, "shares_at_the_fermi_level_percent": {"Sn 5p": 54, "Sb 5p": 16, "Sn 5s": 8, "As 4p": 7, "As 4s": 3, "Sb 5s": 2, "Hg 5d": 1, "the rest": 9}, "states_at_the_fermi_level_per_eV_per_atom_of_its_element": {"Hg 5d": 0.018, "Sn 5s": 0.065, "Sn 5p": 0.43, "Sb 5s": 0.058, "Sb 5p": 0.38, "As 4s": 0.065, "As 4p": 0.17}}, "ground_state": {"method": "r²SCAN+rVV10", "program": "our DFT code", "energy_above_hull_meV_per_atom": 69, "magnetic_order": "none"}, "notes_on_the_results": {"notes": ["Part of Sn 5p lies far down, among the s bands, which pull its lower mark down to −9.4 eV, so that isn't given as a value.", "Within 1.5 eV of the Fermi level the density of states, per eV and atom and averaged over about 0.1 eV, is highest (0.51) at +0.90 eV. Within 1.5 eV of the Fermi level it is lowest (0.39) at −1.05 eV."]}, "run_times": {"this_property": ["Our DFT code, r²SCAN+rVV10 single point with density of states (12 atoms, 144 k-points, 1,024-point k-mesh for the density of states): 64 s on 16 vCPUs (AMD EPYC)."]}}